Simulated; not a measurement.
{"formula": "Ti4Ga5Al", "space_group": "P4/m", "property": "plasma frequency and Fermi velocity", "method": {"name": "r²SCAN", "program": "The DFT code and BoltzTraP2 26.3.1", "known_error": "In our tests on 28 metals, its plasma frequencies missed the measured ones by 13% in the median and were mostly too high, most of all in the magnets Fe and FeSn, at 1.7 and 2.6 times the measured."}, "notes": ["BoltzTraP2 interpolated the bands from 496 irreducible k-points. The sums over the Fermi surface are at 300 K, without spin–orbit coupling. The plasma frequency is Drude's, unscreened. All electrons are taken to have one mean free path λ, which isn't calculated. Correlations that make electrons heavier are left out."], "structure": {"cell": {"a": 6.243, "c": 4}, "sites": [["Ti", "4j", 0.1952, 0.3725, 0], ["Ga", "1a", 0, 0, 0], ["Ga", "4k", 0.1068, 0.681, 0.5], ["Al", "1d", 0.5, 0.5, 0.5]], "relaxed_in": "r²SCAN", "starting_structure": "a calculated one, made by putting other elements into a structure from the Materials Project or the Crystallography Open Database and relaxing it with the learned potential PET-OMat"}, "values": {"plasma_frequency_eV": 3.5, "rms_fermi_velocity_1e5_m_per_s": 3.78, "resistivity_times_mean_free_path_1e-16_ohm_m2": 16.2, "lowest_plasma_frequency_eV": 2.85, "highest_plasma_frequency_eV": 3.78, "resistivity_times_mean_free_path_along_best_axis_1e-16_ohm_m2": 14.9, "resistivity_times_mean_free_path_along_worst_axis_1e-16_ohm_m2": 19.7}, "ground_state": {"method": "r²SCAN", "program": "dft", "energy_above_hull_meV_per_atom": 0, "magnetic_order": "none"}, "notes_on_the_results": {"notes": ["The plasma frequency is 3.78 eV in the ab plane and 2.85 along c, with a root mean square of 3.50. On their own k-mesh, these sums have 0.51 states per eV and atom at the Fermi level.", "The resistivity times λ is 14.9 × 10⁻¹⁶ Ω m² in the ab plane and 19.7 along c, with a harmonic mean of 16.2."]}, "run_times": {"this_property": ["r²SCAN single point with band energies (10 atoms, 300 k-points, bands at 72 k-points): 16 s on 4 vCPUs (AMD EPYC).", "r²SCAN single point with band energies, 4 runs (10 atoms, 300 k-points): from 9 s (bands at 189 k-points) to 14 s (bands at 320 k-points) on 16 vCPUs (AMD EPYC), summing to 47 s.", "BoltzTraP2, band interpolation and Boltzmann transport, 3 runs (10 atoms, 5 bands): from 3 s (72 irreducible k-points) to 6 s (189 irreducible k-points) on 4 vCPUs, summing to 14 s.", "Together these used 15 vCPU-minutes."]}}